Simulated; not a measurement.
{"material": "amorphous Al₆₅Si₃₅ oxynitride with 20% N", "family": "silicate glasses and oxynitrides", "design": {"base": "Si", "second": "Al", "second_percent": 65, "third": null, "third_percent": 0, "fourth": null, "fourth_percent": 0, "nitrogen": 20}, "nominal_atomic_percent": {"Al": 25.77, "N": 12.07, "O": 48.29, "Si": 13.87}, "method": "One cell of this glass, which learned potentials quenched from the melt and DFT then relaxed. One cell's values scatter about the glass's. Springs kept the hot anions from pairing. So fast a quench leaves more disorder than a real glass has, and the composition may really crystallise or unmix. VASP then calculated the cells in r²SCAN+rVV10 at one k-point, without spin. A learned potential proposes how the ions follow a strain or a field, and directions in which it slides are pinned. That can leave one cell's modulus a fifth too high. The moduli are Voigt's averages, an upper bound. Neighbours are counted within 1.32 times the cation's usual distance to its three nearest anions, and their means are over the cations. The mean bond length averages each kind of bond's median. The formation energy is from the elements' crystals and molecules, with no correction. The electrons' responses are plain r²SCAN's. The spectrum is of independent electrons on a finer mesh, with the empty bands raised by HSE06's shift. Tauc's line is fitted where α is 30,000 to 200,000 per cm, and no gap is given where it ends well below the cells' lowest transitions. The index is at 633 nm, from ε∞ in a finite field, with that spectrum's dispersion.", "check_against_measurements": {"summary": "Against measurements on dense films and bulk glasses of oxides and oxynitrides, this method's mean error, and its root-mean-square error in a change, were: density 1% low and 5% (45 cases); Young's modulus 18% low and 21% (29 cases); index 1% high and 3% (34 cases); dielectric constant κ 3% low and 37% (76 cases); Tauc gap 13% low and 23% (31 cases, and 1 with no value). Over amorphous materials of all sorts, they were 1% high and 2% for 50 bond lengths, and 1% high and 13% for 53 coordination numbers. No formation energy or thermal conductivity was compared.", "properties": {"density": {"bar": "met", "least_change_taken_as_resolved": "12%"}, "Young's modulus": {"bar": "missed, with an error in a change of 21% (23% among films), against a bar of 11% and 64% for predicting no change", "least_change_taken_as_resolved": "26%"}, "refractive index": {"bar": "missed, with an error in a change of 4.1% among films, against a bar of 3.5% and 19% for predicting no change", "least_change_taken_as_resolved": "7%"}, "dielectric constant κ": {"bar": "missed, with an error in a change of 37% (45% among films), against a bar of 15% and 90% for predicting no change", "least_change_taken_as_resolved": "45%"}, "Tauc gap": {"bar": "missed, with an error in a change of 23%, against a bar of 9% and 39% for predicting no change", "least_change_taken_as_resolved": "26%"}, "mean bond length": {"bar": "missed, with an error in a change of 2.7% among films, against a bar of 2% and 22% for predicting no change", "least_change_taken_as_resolved": "4%"}, "mean coordination number": {"bar": "missed, with an error in a change of 13% (15% among films), against a bar of 10% and 69% for predicting no change", "least_change_taken_as_resolved": "17%"}}}, "atoms_in_the_cell": {"Al": 26, "N": 12, "O": 49, "Si": 14}, "density_g_per_cm3": 2.911, "youngs_modulus_gpa": 156.277, "mean_coordination": 4.375, "mean_bond_length_angstrom": 1.787, "formation_energy_ev_per_atom": -2.698, "bulk_modulus_gpa": 111.563, "shear_modulus_gpa": 61.695, "failures": [], "structure_from_the_learned_potential": {"cubic_cell_side_angstrom": 10.544, "positions_angstrom": {"Al": [[1.328, 5.936, 1.588], [3.598, 0.045, 2.903], [6.59, 6.095, 2.594], [2.674, 2.001, 4.905], [8.937, 9.001, 10.25], [7.404, 6.094, 5.256], [0.616, 7.152, 9.066], [10.061, 3.567, 1.389], [4.496, 6.684, 5.641], [3.371, 7.52, 2.988], [9.508, 5.096, 3.832], [7.157, 2.521, 8.579], [2.227, 4.968, 4.379], [9.259, 7.589, 2.722], [6.767, 4.813, 0.151], [7.103, 1.0, 0.576], [4.814, 6.726, 0.775], [9.1, 6.241, 0.022], [7.917, 3.002, 5.907], [3.574, 1.383, 0.049], [10.221, 1.939, 4.321], [4.306, 3.801, 9.743], [3.028, 2.745, 7.483], [2.845, 8.708, 0.399], [4.893, 3.73, 4.819], [2.508, 2.917, 2.18]], "N": [[9.42, 7.816, 8.868], [7.749, 6.734, 6.905], [7.309, 1.541, 2.257], [9.243, 3.307, 3.112], [3.156, 5.556, 5.812], [10.282, 0.341, 5.398], [6.597, 2.723, 4.418], [8.1, 1.654, 9.797], [9.836, 2.662, 6.036], [3.238, 9.431, 7.16], [3.335, 3.516, 3.785], [7.992, 6.592, 3.621]], "O": [[2.85, 6.951, 0.937], [5.635, 10.005, 6.211], [4.096, 2.666, 6.06], [3.839, 8.156, 4.699], [8.788, 4.642, 0.758], [7.827, 5.586, 9.356], [1.431, 8.737, 5.05], [4.696, 8.457, 0.223], [8.397, 4.638, 5.243], [7.207, 1.551, 6.988], [3.549, 4.459, 8.24], [5.086, 7.491, 7.038], [3.055, 0.189, 4.617], [10.516, 2.256, 0.383], [5.709, 5.489, 4.988], [7.415, 3.922, 7.441], [1.296, 2.095, 3.701], [1.488, 3.996, 7.162], [10.344, 6.171, 2.62], [3.015, 9.091, 2.193], [0.848, 10.222, 7.731], [9.869, 8.982, 3.507], [10.326, 1.728, 8.341], [1.858, 1.675, 6.542], [9.043, 7.797, 0.985], [5.263, 0.201, 3.288], [9.974, 10.348, 10.295], [7.992, 9.549, 7.246], [2.937, 1.16, 1.771], [4.943, 5.308, 10.383], [1.756, 8.443, 9.501], [2.887, 10.36, 9.893], [9.778, 8.184, 6.053], [1.207, 4.146, 1.766], [2.226, 6.244, 3.201], [6.631, 4.301, 2.161], [3.488, 3.133, 0.62], [6.084, 3.322, 9.74], [0.392, 6.177, 10.522], [6.708, 6.524, 0.897], [4.93, 6.781, 2.602], [5.305, 0.579, 0.24], [9.768, 5.029, 7.584], [0.451, 4.891, 4.986], [7.248, 9.662, 0.152], [1.671, 6.518, 7.885], [7.515, 0.225, 4.756], [3.722, 2.102, 8.941], [5.574, 9.554, 8.658]], "Si": [[2.515, 5.331, 7.318], [7.146, 0.033, 6.335], [5.687, 9.618, 10.227], [2.843, 9.312, 5.468], [6.551, 1.03, 3.695], [2.148, 9.725, 8.49], [4.905, 9.049, 7.295], [7.518, 3.11, 2.894], [10.415, 9.254, 4.995], [9.764, 1.344, 9.832], [8.17, 5.372, 7.799], [10.539, 4.149, 6.44], [8.748, 8.073, 7.295], [0.272, 1.1, 6.88]]}}, "structure_relaxed_by_dft": {"cubic_cell_side_angstrom": 10.53, "positions_angstrom": {"Al": [[1.326, 5.933, 1.587], [3.584, 0.04, 2.896], [6.571, 6.094, 2.595], [2.681, 2.008, 4.895], [8.928, 8.993, 10.234], [7.393, 6.086, 5.245], [0.61, 7.137, 9.061], [10.056, 3.562, 1.389], [4.49, 6.675, 5.641], [3.358, 7.514, 2.993], [9.49, 5.092, 3.826], [7.138, 2.515, 8.565], [2.227, 4.956, 4.366], [9.245, 7.579, 2.713], [6.747, 4.808, 0.155], [7.094, 1.009, 0.562], [4.798, 6.719, 0.773], [9.078, 6.224, 0.034], [7.907, 2.996, 5.9], [3.57, 1.385, 0.051], [10.215, 1.938, 4.311], [4.3, 3.795, 9.728], [3.029, 2.733, 7.468], [2.828, 8.695, 0.402], [4.897, 3.722, 4.81], [2.505, 2.914, 2.178]], "N": [[9.405, 7.804, 8.855], [7.733, 6.726, 6.897], [7.298, 1.541, 2.248], [9.237, 3.294, 3.112], [3.144, 5.555, 5.803], [10.259, 0.346, 5.383], [6.591, 2.712, 4.41], [8.101, 1.652, 9.772], [9.822, 2.653, 6.036], [3.233, 9.416, 7.16], [3.35, 3.518, 3.768], [7.979, 6.591, 3.615]], "O": [[2.842, 6.936, 0.935], [5.624, 9.986, 6.2], [4.099, 2.66, 6.046], [3.844, 8.151, 4.699], [8.771, 4.626, 0.77], [7.817, 5.573, 9.352], [1.434, 8.732, 5.042], [4.682, 8.447, 0.226], [8.384, 4.631, 5.232], [7.193, 1.549, 6.974], [3.549, 4.451, 8.227], [5.083, 7.473, 7.043], [3.057, 0.196, 4.61], [10.519, 2.254, 0.384], [5.7, 5.474, 4.983], [7.402, 3.916, 7.433], [1.303, 2.104, 3.692], [1.489, 3.987, 7.154], [10.324, 6.162, 2.617], [2.991, 9.075, 2.194], [0.837, 10.201, 7.706], [9.865, 8.971, 3.488], [10.343, 1.735, 8.335], [1.859, 1.673, 6.523], [9.029, 7.785, 0.979], [5.254, 0.183, 3.271], [9.98, 10.331, 10.284], [7.984, 9.538, 7.234], [2.929, 1.157, 1.767], [4.928, 5.306, 10.363], [1.744, 8.431, 9.492], [2.882, 10.348, 9.883], [9.762, 8.171, 6.033], [1.21, 4.145, 1.77], [2.214, 6.242, 3.201], [6.62, 4.301, 2.16], [3.483, 3.134, 0.621], [6.076, 3.313, 9.738], [0.382, 6.166, 10.516], [6.694, 6.52, 0.897], [4.913, 6.777, 2.599], [5.295, 0.584, 0.244], [9.756, 5.024, 7.575], [0.45, 4.876, 4.973], [7.245, 9.648, 0.157], [1.662, 6.506, 7.881], [7.502, 0.21, 4.739], [3.724, 2.097, 8.929], [5.577, 9.545, 8.653]], "Si": [[2.514, 5.325, 7.308], [7.136, 0.031, 6.32], [5.681, 9.605, 10.223], [2.845, 9.31, 5.466], [6.539, 1.02, 3.68], [2.134, 9.714, 8.481], [4.899, 9.036, 7.296], [7.513, 3.105, 2.888], [10.403, 9.249, 4.979], [9.762, 1.344, 9.817], [8.156, 5.368, 7.792], [10.526, 4.142, 6.431], [8.737, 8.059, 7.283], [0.268, 1.107, 6.861]]}}, "run_times": ["melt and quench on the learned potential PET-MAD-S 1.6, 6 runs (101 to 103 atoms): 6,941 to 7,217 s each on 4 vCPUs (AMD EPYC).", "r²SCAN+rVV10 relaxation in VASP, 6 runs (101 to 103 atoms): 163 to 253 s each on 16 vCPUs (AMD EPYC, Intel Xeon).", "r²SCAN response to a field in VASP, 4 runs (101 to 103 atoms): 486 to 743 s each on 16 vCPUs (AMD EPYC, Intel Xeon).", "r²SCAN+rVV10 force constants in VASP, 4 runs (101 to 103 atoms): 448 to 539 s each on 16 vCPUs (AMD EPYC, Intel Xeon).", "r²SCAN+rVV10 elastic constants in VASP, 6 runs (101 to 103 atoms): 481 to 776 s each on 16 vCPUs (AMD EPYC, Intel Xeon).", "HSE06 levels in VASP, 4 runs (101 to 103 atoms): 79 to 143 s each on 16 vCPUs (AMD EPYC, Intel Xeon).", "r²SCAN optical spectrum in VASP, 4 runs (101 to 103 atoms): 279 to 535 s each on 16 vCPUs (AMD EPYC, Intel Xeon)."]}